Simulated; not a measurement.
{"formula": "KGe3SbO9", "space_group": "P-6c2", "property": "Mössbauer parameters", "of": {"nucleus": "121Sb"}, "method": {"name": "r²SCAN", "program": "dft", "known_error": "In our tests its isomer shifts missed 16 measured ones by 0.5 mm/s on average, and its quadrupole couplings missed 83 measured ones of various elements, three of them Sb's, by 10% in the median."}, "notes": ["The parameters are for atoms at rest. Velocities are for the γ ray of 37.13 keV. The coupling is eQVzz, for the ground level's tabulated quadrupole moment Q of −543 mb (Stone, IAEA, INDC(NDS)-0833, 2021).", "The isomer shift is against InSb, from the density at the nucleus by a straight line that is fitted to the measured shifts of 16 sites. In our tests that line put InSb itself at +0.47 mm/s, and not at zero. How well it ranks similar crystals hasn't been tested.", "Spin–orbit coupling is left out, which can move the gradients at and beside Sb. In our tests it moved some heavy elements' by next to nothing, and Bi's in Bi₂Se₃ by over half.", "The remaining notes are on the crystal's structure and ground state.", "The gap in r²SCAN is typically 20 to 30% too narrow, by our tests."], "structure": {"cell": {"a": 6.965, "c": 10.084}, "sites": [["K", "2a", 0, 0, 0], ["Ge", "6k", 0.4529, 0.0399, 0.25], ["Sb", "2c", "1/3", "2/3", 0], ["O", "6k", 0.3989, 0.2616, 0.25], ["O", "12l", 0.1061, 0.424, 0.108]], "relaxed_in": "r²SCAN", "starting_structure": "a calculated one from the Open Quantum Materials Database"}, "values": {"sites": {"Sb": {"isomer_shift_mm_per_s": 9.26, "quadrupole_coupling_mm_per_s": 1.22, "Vzz_1e21_V_per_m2": -2.77, "asymmetry": 0, "Vzz_axis": "along c"}}}, "ground_state": {"method": "r²SCAN", "program": "dft", "energy_above_hull_meV_per_atom": 19, "magnetic_order": "none"}, "notes_on_the_results": {"notes": ["By Löwdin's projections, Sb's valence shell holds 0.93 s and 1.71 p electrons, of which the p orbital along the axis of Vzz holds 0.59 electrons, and the two across it 0.56 each on average. These counts move charge from anions to cations, so they compare only between sites with like neighbours, and to about 0.03 electron. In our tests an imbalance of under 0.2 electron followed the gradient poorly. In a few test crystals an s electron was worth about −19 mm/s of shift, and a p electron +1."]}, "run_times": {"this_property": ["r²SCAN single point with electric field gradients (28 atoms, 108 k-points): 55 s on 4 vCPUs (Intel Xeon).", "r²SCAN single point (28 atoms, 108 k-points): 80 s on 4 vCPUs (Intel Xeon).", "Together these used 9.0 vCPU-minutes."]}}